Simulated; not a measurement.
{"formula": "NbC", "space_group": "Fm-3m", "property": "the elastic constants, and the bulk, shear and Young's moduli, in a hybrid", "method": {"name": "small strains in a hybrid, starting from the crystal as relaxed in PBE0", "program": "dft", "run_in": "PBE0", "as_run": ["The DFT code strained the relaxed crystal in PBE0. Its stresses are corrected for a coarse k-mesh by runs of r²SCAN. r²SCAN has next to no gap there, so that correction is rough. With unscreened exchange a metal's shear constants may be further off."], "in_general": "The crystal is strained slightly along each independent direction, in the hybrid that relaxed it and its own magnetic order. Each cell's atoms are relaxed on a coarse k-mesh, and r²SCAN's change of stress on a fine one corrects for that, except in a magnetic or correlated insulator, or where a strain nearly closes r²SCAN's gap. The moduli are Hill's means at 0 K. The DFT code relaxes the crystal and each strained cell's atoms, and gives the stresses. Our own scripts combine them and fit the constants."}, "caution": "Some of these results are doubtful; see the notes after them.", "values": {"bulk_modulus_in_GPa": 334, "shear_modulus_in_GPa": 236, "Young's_modulus_in_GPa": 573}, "structure": {"cell": {"a": 4.452}, "sites": [["Nb", "4a", 0, 0, 0], ["C", "4b", 0.5, 0.5, 0.5]], "relaxed_in": "PBE0", "starting_structure": "a measured one from the Crystallography Open Database"}, "notes_on_the_results": {"notes": ["The DFT code strained the relaxed crystal in PBE0. Its stresses are corrected for a coarse k-mesh by runs of r²SCAN. r²SCAN has next to no gap there, so that correction is rough. With unscreened exchange a metal's shear constants may be further off.", "Elastic constants in GPa (atoms relaxed under strains of about 2%): C₁₁ = 755, C₁₂ = 124, C₄₄ = 194.", "A polycrystal, by Hill's mean: bulk modulus 334 GPa, shear modulus 236 GPa, Young's modulus 573 GPa, Poisson's ratio 0.21.", "With 2,744 k-points on the coarse mesh in place of 2,000, the bulk and shear moduli are 333 and 233 GPa, and single strains' stiffnesses move by up to 6%.", "Held at the hybrid's lattice and not its own, and with its atoms relaxed, r²SCAN gives a bulk modulus of 339 GPa and a shear modulus of 226 GPa."], "on_the_method": {"caveats": ["With 2,744 k-points on the coarse mesh in place of 2,000, the bulk and shear moduli are 333 and 233 GPa, and single strains' stiffnesses move by up to 6%."]}}, "run_times": {"this_calculation": ["r²SCAN relaxation in a fixed cell for the elastic constants (2 atoms, 26×26×26 k-mesh, 1 step): 3 s on 4 vCPUs (AMD EPYC).", "r²SCAN relaxation in a fixed cell for the elastic constants, 2 runs (2 atoms, 26×26×26 k-mesh, 1 step): 5 to 6 s each on 16 vCPUs (AMD EPYC).", "PBE0 relaxation in a fixed cell for the elastic constants, 2 runs (2 atoms, 2,000 k-points, 1 step): 40 to 50 s each on 16 vCPUs (AMD EPYC).", "r²SCAN single point for the elastic constants, 6 runs (2 atoms): from 3 s (14×14×14 k-mesh) to 18 s (26×26×26 k-mesh) on 4 vCPUs, summing to 43 s.", "PBE0 single point for the elastic constants, 2 runs (2 atoms, 14×14×14 k-mesh): 55 to 75 s each on 16 vCPUs (AMD EPYC).", "Together these used 65 vCPU-minutes."]}}